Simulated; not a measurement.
{"material": "I4/mmm Pt₂Si(112) on P6₂22 NbGe₂(10-10)", "family": "joints between two conductors", "design": {"substrate": "NbGe2", "film": "Pt2Si", "fit": 1}, "method": "One abrupt interface between two stoichiometric slabs in vacuum, at 0 K, with the film strained to the substrate. Indices are on the axes of each space group's standard setting. Each crystal was relaxed beforehand in r²SCAN+rVV10 in VASP. The learned potential PET-MAD ranked its faces and endings, and with D3 chose the arrangement, and but for magnetic metals and some other magnets set the film's thinning and inner displacements and each slab's far face, which DFT holds as they are. r²SCAN+rVV10 in our DFT code (PAW, 480 eV, dipole correction) relaxed up to 6 Å on each side of the interface, and the same atoms of each slab alone, for up to three pairs of endings. The values are those of the pair with the highest work of separation less the cost of its two cuts, which is the potential's less what the bare slabs gain in DFT.", "check_against_measurements": {"summary": "The works were compared with published values for 30 pairs. The 6 pairs of solid elements, whose values rest on estimated surface energies, were 0.27 J/m² off (root mean square), but the 24 of a metal on a carbide, nitride or boride, mostly measured as liquid drops and then raised by 28% (the median by which the solid metals' calculated surface energies exceed their liquids' measured surface tensions), were 1.3 J/m² too high on average, and their differences hardly beat predicting none (1.15 against 1.26 J/m²). The work functions of 41 faces, nearly all of elements, were 0.31 eV off, and 0.11 eV too low on average. Works between other compounds, and the distance, are unchecked. About a fifth of the library was added after this comparison: most of its magnets, ordered alloys and semimetals, every crystal of over 24 atoms, and those with Pr, Nd or a noble gas.", "properties": {"work of separation": {"bar": "missed, with an error in a change of 1.18 J/m², against a bar of 0.45 and 1.44 for predicting no change", "least_change_taken_as_resolved": "1.45 J/m²"}, "contact potential": {"bar": "missed, with an error in a change of 0.41 eV, against a bar of 0.30 and 0.82 for predicting no change", "least_change_taken_as_resolved": "0.45 eV"}}}, "warnings": ["Nothing tests how far the two crystals would react in time, or whether this interface could be grown. Other faces, endings or oxygen contents can give very different values."], "substrate": {"formula": "NbGe2", "space_group": "P6_222", "lattice_lengths_A": [4.957, 4.957, 6.768], "face": "(10-10)", "cells_in_the_ending": 1, "outer_planes_before_relaxing": "Nb, Ge₂ at 0.7 Å, Ge at 1.4 Å, Nb₂ at 2.1 Å", "on_the_relaxed_bare_face": "each element's outermost atom lies at a depth of 0.0 Å for Nb and 0.2 Å for Ge", "bare_work_function_eV": 3.83}, "film": {"formula": "Pt2Si", "space_group": "I4/mmm", "lattice_lengths_A": [3.938, 3.938, 5.954], "face": "(112)", "cells_in_the_ending": 1, "outer_planes_before_relaxing": "Pt₂Si, Pt₂Si at 2.0 Å", "on_the_relaxed_bare_face": "each element's outermost atom lies at a depth of 0.0 Å for Si and 0.1 Å for Pt", "note": "The lattice lengths are the unstrained crystal's, and the bare levels the strained film's.", "bare_work_function_eV": 5.38}, "fit": "3 cells of Pt₂Si(112) on 2 of NbGe₂(10-10), with [1-31] along [0001], in 67.1 Å² and 108 atoms; the film is strained by +1.3% and −2.7% in the plane and +1.0% along its normal", "values": {"work_of_separation_J_per_m2": 2.83, "shortest_distance_across_A": 2.43, "contact_potential_eV": 1.55}, "standard_errors": {}, "definitions": {"work_of_separation_J_per_m2": "The energy to part the interface into two relaxed slabs, with the film still strained.", "shortest_distance_across_A": "The shortest distance between an atom of the substrate and one of the film.", "contact_potential_eV": "The film's work function less the substrate's, on the bare faces that join."}, "search": ["the learned potential PET-MAD, with D3's dispersion, relaxed 32 placings of 2 pairs of endings, and has a work of separation of 3.18 J/m² for this one", "NbGe₂ ends, before relaxing and in one cell of its face, in Nb, Ge₂ at 0.7 Å, Ge at 1.4 Å, Nb₂ at 2.1 Å", "Pt₂Si ends, before relaxing and in one cell of its face, in Pt₂Si, Pt₂Si at 2.0 Å"], "other_endings": ["in the same DFT with NbGe₂ ending in Ge₂, Ge at 0.7 Å, Nb₂ at 1.4 Å, Ge at 2.2 Å, which ranks 0.34 J/m² behind: contact potential +0.79 eV and work of separation 2.48 J/m², with a bare work function of 4.59 eV for NbGe₂ and Pt–Ge nearest across (its joined cell's furthest atom, of Pt, moved 0.59 Å)"], "bonding": "shortest distance across 2.43 Å (Si–Nb, the film's atom first); contacts within 1.17 times their covalent radii and 0.7 Å of both atoms' shortest: Si–Nb 1.5 per nm² at 2.43 Å, Pt–Ge 8.9 per nm² at 2.49–2.84 Å, Pt–Nb 6.0 per nm² at 3.03 Å", "structure": {"cell_A": [[0.0, 6.768, 0.0], [-9.914, 0.0, 0.0], [0.0, 0.0, 38.4]], "symbols": "Ge Ge Ge Nb Nb Ge Ge Ge Nb Ge Ge Ge Nb Nb Ge Ge Ge Nb Ge Ge Ge Nb Nb Ge Ge Ge Nb Ge Ge Ge Nb Nb Ge Ge Ge Nb Ge Ge Ge Nb Nb Ge Ge Ge Nb Ge Ge Ge Nb Nb Ge Ge Ge Nb Pt Pt Si Pt Pt Si Pt Pt Si Pt Pt Si Pt Pt Si Pt Pt Si Pt Pt Si Pt Pt Si Pt Pt Si Pt Pt Si Pt Pt Si Pt Pt Si Pt Pt Si Pt Pt Si Pt Pt Si Pt Pt Si Pt Pt Si Pt Pt Si", "substrate_atoms": 54, "positions_from_the_learned_potential_A": [[-3.93, 0.1, 7.12], [-1.02, 4.42, 7.12], [-2.47, 2.26, 7.76], [-1.28, 0.01, 8.53], [-3.67, 4.5, 8.52], [-9.91, 2.26, 9.0], [-1.22, 4.49, 9.9], [-3.73, 0.02, 9.9], [-2.48, 2.26, 10.68], [-1.2, 6.77, 11.32], [-3.75, 4.51, 11.32], [-0.0, 2.26, 11.99], [-3.72, 0.0, 12.78], [-1.24, 4.51, 12.78], [-2.48, 2.26, 13.52], [-3.69, 4.52, 14.22], [-1.27, 6.76, 14.21], [-0.0, 2.26, 14.87], [-3.71, 0.02, 15.64], [-1.24, 4.49, 15.64], [-2.48, 2.25, 16.28], [-1.21, 0.02, 16.99], [-3.74, 4.49, 16.99], [-9.89, 2.26, 18.14], [-1.42, 4.62, 18.54], [-3.5, 6.63, 18.56], [-2.48, 2.25, 19.02], [-8.89, 0.1, 7.12], [-5.98, 4.42, 7.12], [-7.43, 2.26, 7.76], [-6.24, 0.01, 8.53], [-8.63, 4.5, 8.52], [-4.95, 2.26, 9.0], [-6.18, 4.49, 9.9], [-8.69, 0.02, 9.9], [-7.44, 2.26, 10.68], [-6.16, 6.77, 11.32], [-8.71, 4.51, 11.32], [-4.96, 2.26, 11.99], [-8.67, 0.0, 12.78], [-6.2, 4.51, 12.78], [-7.44, 2.26, 13.52], [-8.64, 4.52, 14.22], [-6.23, 6.76, 14.22], [-4.96, 2.25, 14.87], [-8.65, 0.03, 15.64], [-6.22, 4.48, 15.63], [-7.43, 2.25, 16.38], [-6.2, 0.0, 17.0], [-8.67, 4.5, 17.0], [-4.98, 2.23, 18.15], [-6.31, 4.54, 18.53], [-8.54, 6.72, 18.53], [-7.44, 2.26, 19.27], [-3.27, 3.44, 31.18], [-4.87, 5.67, 31.18], [-2.42, 5.68, 31.28], [-3.26, 0.02, 29.19], [-1.59, 4.55, 29.19], [-2.43, 2.28, 29.27], [-3.28, 3.38, 27.18], [-4.92, 5.66, 27.18], [-2.45, 5.65, 27.19], [-3.3, 6.75, 25.16], [-1.62, 4.54, 25.16], [-2.46, 2.26, 25.2], [-3.33, 3.41, 23.24], [-4.95, 5.66, 23.12], [-2.47, 5.64, 23.03], [-3.35, 0.01, 21.05], [-1.6, 4.49, 21.04], [-2.47, 2.25, 21.43], [-9.88, 5.7, 31.18], [-1.56, 1.16, 31.18], [-9.03, 1.17, 31.28], [-9.87, 2.28, 29.19], [-8.2, 0.03, 29.19], [-9.04, 4.54, 29.27], [-9.89, 5.64, 27.18], [-1.62, 1.15, 27.18], [-9.06, 1.14, 27.19], [-9.88, 2.26, 25.17], [-8.24, 0.01, 25.15], [-9.06, 4.52, 25.15], [-9.9, 5.62, 23.12], [-1.6, 1.1, 23.23], [-9.08, 1.14, 23.05], [-9.85, 2.25, 20.98], [-8.23, 0.03, 21.04], [-9.07, 4.51, 21.12], [-6.58, 1.18, 31.18], [-8.17, 3.41, 31.18], [-5.72, 3.43, 31.28], [-6.57, 4.53, 29.19], [-4.9, 2.29, 29.19], [-5.74, 0.03, 29.27], [-6.58, 1.12, 27.18], [-8.23, 3.4, 27.18], [-5.76, 3.39, 27.19], [-6.59, 4.5, 25.15], [-4.95, 2.26, 25.17], [-5.77, 6.77, 25.15], [-6.62, 1.12, 23.14], [-8.23, 3.39, 23.14], [-5.77, 3.37, 23.05], [-6.63, 4.48, 21.03], [-5.01, 2.25, 20.98], [-5.8, 6.77, 21.12]], "relaxed_positions_A": [[-3.93, 0.1, 7.12], [-1.02, 4.42, 7.12], [-2.47, 2.26, 7.76], [-1.28, 0.01, 8.53], [-3.67, 4.5, 8.52], [-9.91, 2.26, 9.0], [-1.22, 4.49, 9.9], [-3.73, 0.02, 9.9], [-2.48, 2.26, 10.68], [-1.2, 6.77, 11.32], [-3.75, 4.51, 11.32], [-0.0, 2.26, 11.99], [-3.72, 0.0, 12.78], [-1.24, 4.51, 12.78], [-2.48, 2.26, 13.52], [-3.69, 4.53, 14.22], [-1.26, 6.75, 14.22], [0.01, 2.25, 14.89], [-3.69, 0.02, 15.65], [-1.26, 4.49, 15.65], [-2.48, 2.26, 16.24], [-1.2, 0.03, 16.99], [-3.75, 4.49, 16.99], [-9.89, 2.24, 18.13], [-1.48, 4.66, 18.55], [-3.47, 6.61, 18.55], [-2.48, 2.26, 18.94], [-8.89, 0.1, 7.12], [-5.98, 4.42, 7.12], [-7.43, 2.26, 7.76], [-6.24, 0.01, 8.53], [-8.63, 4.5, 8.52], [-4.95, 2.26, 9.0], [-6.18, 4.49, 9.9], [-8.69, 0.02, 9.9], [-7.44, 2.26, 10.68], [-6.16, 6.77, 11.32], [-8.71, 4.51, 11.32], [-4.96, 2.26, 11.99], [-8.67, 0.0, 12.78], [-6.2, 4.51, 12.78], [-7.44, 2.26, 13.52], [-8.65, 4.53, 14.24], [-6.22, 6.75, 14.24], [-4.96, 2.26, 14.89], [-8.63, 0.03, 15.66], [-6.23, 4.49, 15.66], [-7.43, 2.26, 16.35], [-6.17, 0.02, 17.05], [-8.7, 4.49, 17.05], [-4.97, 2.27, 18.13], [-6.32, 4.58, 18.56], [-8.54, 6.7, 18.56], [-7.43, 2.26, 19.17], [-3.28, 3.44, 31.16], [-4.88, 5.67, 31.17], [-2.43, 5.68, 31.27], [-3.27, 0.02, 29.17], [-1.6, 4.54, 29.17], [-2.44, 2.28, 29.26], [-3.29, 3.38, 27.16], [-4.94, 5.66, 27.16], [-2.46, 5.65, 27.17], [-3.3, 6.75, 25.14], [-1.63, 4.54, 25.14], [-2.46, 2.26, 25.18], [-3.33, 3.4, 23.2], [-4.95, 5.66, 23.1], [-2.47, 5.64, 23.02], [-3.34, 0.02, 21.03], [-1.6, 4.49, 21.03], [-2.47, 2.25, 21.37], [-9.89, 5.69, 31.16], [-1.57, 1.15, 31.17], [-9.04, 1.17, 31.27], [-9.88, 2.27, 29.17], [-8.21, 0.03, 29.17], [-9.05, 4.54, 29.26], [-9.9, 5.63, 27.16], [-1.63, 1.15, 27.16], [-9.07, 1.13, 27.17], [-9.89, 2.26, 25.14], [-8.25, 0.01, 25.12], [-9.07, 4.52, 25.14], [-9.9, 5.62, 23.1], [-1.61, 1.11, 23.2], [-9.09, 1.14, 23.03], [-9.87, 2.24, 20.97], [-8.23, 0.01, 21.05], [-9.06, 4.48, 21.07], [-6.59, 1.18, 31.16], [-8.18, 3.41, 31.17], [-5.73, 3.42, 31.27], [-6.58, 4.53, 29.17], [-4.91, 2.29, 29.17], [-5.75, 0.02, 29.26], [-6.59, 1.12, 27.16], [-8.24, 3.4, 27.16], [-5.77, 3.39, 27.17], [-6.59, 4.5, 25.12], [-4.95, 2.26, 25.14], [-5.78, 6.76, 25.14], [-6.61, 1.12, 23.12], [-8.24, 3.39, 23.12], [-5.76, 3.37, 23.03], [-6.63, 4.5, 21.05], [-4.99, 2.27, 20.96], [-5.8, 6.79, 21.07]], "largest_force_eV_per_A": 0.021}, "run_times": ["structure search with the learned potential PET-MAD and D3 (108 atoms): 232 s on 16 vCPUs (AMD EPYC).", "r²SCAN+rVV10 relaxation of a slab in our DFT code, 5 runs (54 to 108 atoms): 49 to 317 s each on 16 vCPUs (AMD EPYC).", "r²SCAN+rVV10 single point of a slab in our DFT code, 5 runs (54 to 108 atoms): 39 to 296 s each on 16 vCPUs (AMD EPYC)."]}